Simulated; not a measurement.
{"series": "insertion in a surface bond, as the site's atoms change (reaction: GeCl₂(g) + Cl* → GeCl₃*; crystal: Ge; face: (001)-2×1; cover of the other sites: Cl)", "what_changes": "the site's atoms", "about": "These values are gathered from the members' own records, and the series may have further members that aren't given here. A pair of members is compared in the methods that have both. The methods disagree on it if two put it in opposite orders, each by more than any stated margin, and it's otherwise too close to tell if one is within that margin. Signs are counted likewise. A percentage is null where the mean size is within the margin. Agreement between methods doesn't show that they're right.", "quantities": [{"quantity": "the barrier from the lowest earlier minimum on the surface to the saddle, in eV", "methods_and_checks": ["Plane-wave PAW DFT on slabs in the DFT code, with no zero-point terms. A learned potential proposed the structures, r²SCAN+rVV10 converged them, and any other method is a single point on those. This sort of step hasn't been checked against measurements. Where 17 of our saddles' energies from the gas were set against experiments, mostly for small molecules on silicon and metals, r²SCAN+rVV10 was off by 0.38 eV on average (70% of their mean size), and too low in 16. On the same structures the error was 0.30 eV (55%) in rev-vdW-DF2, 0.28 eV (51%) in RPBE. RPBE has no dispersion term, so can put a state that dispersion binds, as it does a large adsorbed molecule, far too high. The methods' agreement is therefore also counted without it. A value “on a cluster” is a hybrid's on the slab, corrected to the named method on a cluster that is cut from it, and so isn't independent of that hybrid's."], "members": [{"member": "at a surface Ge atom", "r²SCAN+rVV10": 0.46, "CCSD(T) on a cluster": 0.7, "HSE06-D3(BJ)": 0.54, "rev-vdW-DF2": 0.53, "RPBE": 0.97, "ωB97M-V": 0.74}, {"member": "at a surface Sn atom next to Ge", "r²SCAN+rVV10": 0.31, "CCSD(T) on a cluster": 0.44, "HSE06-D3(BJ)": 0.32, "rev-vdW-DF2": 0.42, "RPBE": 0.24, "ωB97M-V": 0.53}], "agreement": {"margin": 0.03, "all methods but CCSD(T) on a cluster and RPBE": {"on_each_member's_sign": {"agree": 2, "disagree": 0}, "on_each_pair's_order": {"agree": 1, "disagree": 0}}, "all methods": {"on_each_member's_sign": {"agree": 2, "disagree": 0}, "on_each_pair's_order": {"agree": 1, "disagree": 0}}, "HSE06-D3(BJ) against r²SCAN+rVV10": {"on_each_member's_sign": {"agree": 2, "disagree": 0}, "on_each_pair's_order": {"agree": 1, "disagree": 0}, "mean_difference": 0.045, "mean_absolute_difference_as_percent_of_the_mean_size": 11.7, "mean_absolute_difference_in_changes_between_members_as_percent_of_their_mean_size": 46.7}, "rev-vdW-DF2 against r²SCAN+rVV10": {"on_each_member's_sign": {"agree": 2, "disagree": 0}, "on_each_pair's_order": {"agree": 1, "disagree": 0}, "mean_difference": 0.09, "mean_absolute_difference_as_percent_of_the_mean_size": 23.4, "mean_absolute_difference_in_changes_between_members_as_percent_of_their_mean_size": 26.7}, "ωB97M-V against r²SCAN+rVV10": {"on_each_member's_sign": {"agree": 2, "disagree": 0}, "on_each_pair's_order": {"agree": 1, "disagree": 0}, "mean_difference": 0.25, "mean_absolute_difference_as_percent_of_the_mean_size": 64.9, "mean_absolute_difference_in_changes_between_members_as_percent_of_their_mean_size": 40.0}, "CCSD(T) on a cluster against r²SCAN+rVV10": {"on_each_member's_sign": {"agree": 2, "disagree": 0}, "on_each_pair's_order": {"agree": 1, "disagree": 0}, "mean_difference": 0.185, "mean_absolute_difference_as_percent_of_the_mean_size": 48.1, "mean_absolute_difference_in_changes_between_members_as_percent_of_their_mean_size": 73.3}, "RPBE against r²SCAN+rVV10": {"on_each_member's_sign": {"agree": 2, "disagree": 0}, "on_each_pair's_order": {"agree": 1, "disagree": 0}, "mean_difference": 0.22, "mean_absolute_difference_as_percent_of_the_mean_size": 75.3, "mean_absolute_difference_in_changes_between_members_as_percent_of_their_mean_size": 386.7}}}, {"quantity": "the largest rise on the whole way from the reactants to the products, any desorption included, in eV", "methods_and_checks": ["Plane-wave PAW DFT on slabs in the DFT code, with no zero-point terms. A learned potential proposed the structures, r²SCAN+rVV10 converged them, and any other method is a single point on those. This sort of step hasn't been checked against measurements. Where 17 of our saddles' energies from the gas were set against experiments, mostly for small molecules on silicon and metals, r²SCAN+rVV10 was off by 0.38 eV on average (70% of their mean size), and too low in 16. On the same structures the error was 0.30 eV (55%) in rev-vdW-DF2, 0.28 eV (51%) in RPBE. RPBE has no dispersion term, so can put a state that dispersion binds, as it does a large adsorbed molecule, far too high. The methods' agreement is therefore also counted without it. A value “on a cluster” is a hybrid's on the slab, corrected to the named method on a cluster that is cut from it, and so isn't independent of that hybrid's."], "members": [{"member": "at a surface Ge atom", "r²SCAN+rVV10": 0.46, "CCSD(T) on a cluster": 0.7, "HSE06-D3(BJ)": 0.54, "rev-vdW-DF2": 0.53, "RPBE": 1.13, "ωB97M-V": 0.74}, {"member": "at a surface Sn atom next to Ge", "r²SCAN+rVV10": 0.31, "CCSD(T) on a cluster": 0.44, "HSE06-D3(BJ)": 0.32, "rev-vdW-DF2": 0.42, "RPBE": 0.77, "ωB97M-V": 0.53}], "agreement": {"margin": 0.03, "all methods but CCSD(T) on a cluster and RPBE": {"on_each_member's_sign": {"agree": 2, "disagree": 0}, "on_each_pair's_order": {"agree": 1, "disagree": 0}}, "all methods": {"on_each_member's_sign": {"agree": 2, "disagree": 0}, "on_each_pair's_order": {"agree": 1, "disagree": 0}}, "HSE06-D3(BJ) against r²SCAN+rVV10": {"on_each_member's_sign": {"agree": 2, "disagree": 0}, "on_each_pair's_order": {"agree": 1, "disagree": 0}, "mean_difference": 0.045, "mean_absolute_difference_as_percent_of_the_mean_size": 11.7, "mean_absolute_difference_in_changes_between_members_as_percent_of_their_mean_size": 46.7}, "rev-vdW-DF2 against r²SCAN+rVV10": {"on_each_member's_sign": {"agree": 2, "disagree": 0}, "on_each_pair's_order": {"agree": 1, "disagree": 0}, "mean_difference": 0.09, "mean_absolute_difference_as_percent_of_the_mean_size": 23.4, "mean_absolute_difference_in_changes_between_members_as_percent_of_their_mean_size": 26.7}, "ωB97M-V against r²SCAN+rVV10": {"on_each_member's_sign": {"agree": 2, "disagree": 0}, "on_each_pair's_order": {"agree": 1, "disagree": 0}, "mean_difference": 0.25, "mean_absolute_difference_as_percent_of_the_mean_size": 64.9, "mean_absolute_difference_in_changes_between_members_as_percent_of_their_mean_size": 40.0}, "CCSD(T) on a cluster against r²SCAN+rVV10": {"on_each_member's_sign": {"agree": 2, "disagree": 0}, "on_each_pair's_order": {"agree": 1, "disagree": 0}, "mean_difference": 0.185, "mean_absolute_difference_as_percent_of_the_mean_size": 48.1, "mean_absolute_difference_in_changes_between_members_as_percent_of_their_mean_size": 73.3}, "RPBE against r²SCAN+rVV10": {"on_each_member's_sign": {"agree": 2, "disagree": 0}, "on_each_pair's_order": {"agree": 1, "disagree": 0}, "mean_difference": 0.565, "mean_absolute_difference_as_percent_of_the_mean_size": 146.8, "mean_absolute_difference_in_changes_between_members_as_percent_of_their_mean_size": 140.0}}}, {"quantity": "the saddle's energy from the gas, in eV", "methods_and_checks": ["Plane-wave PAW DFT on slabs in the DFT code, with no zero-point terms. A learned potential proposed the structures, r²SCAN+rVV10 converged them, and any other method is a single point on those. This sort of step hasn't been checked against measurements. Where 17 of our saddles' energies from the gas were set against experiments, mostly for small molecules on silicon and metals, r²SCAN+rVV10 was off by 0.38 eV on average (70% of their mean size), and too low in 16. On the same structures the error was 0.30 eV (55%) in rev-vdW-DF2, 0.28 eV (51%) in RPBE. RPBE has no dispersion term, so can put a state that dispersion binds, as it does a large adsorbed molecule, far too high. The methods' agreement is therefore also counted without it. A value “on a cluster” is a hybrid's on the slab, corrected to the named method on a cluster that is cut from it, and so isn't independent of that hybrid's."], "members": [{"member": "at a surface Ge atom", "r²SCAN+rVV10": 0.12, "CCSD(T) on a cluster": 0.37, "HSE06-D3(BJ)": 0.11, "rev-vdW-DF2": 0.24, "RPBE": 1.13, "ωB97M-V": 0.39}, {"member": "at a surface Sn atom next to Ge", "r²SCAN+rVV10": -0.16, "CCSD(T) on a cluster": 0.05, "HSE06-D3(BJ)": -0.18, "rev-vdW-DF2": 0.01, "RPBE": 0.77, "ωB97M-V": 0.1}], "agreement": {"margin": 0.03, "all methods but CCSD(T) on a cluster and RPBE": {"on_each_member's_sign": {"agree": 1, "disagree": 1}, "on_each_pair's_order": {"agree": 1, "disagree": 0}}, "all methods": {"on_each_member's_sign": {"agree": 1, "disagree": 1}, "on_each_pair's_order": {"agree": 1, "disagree": 0}}, "HSE06-D3(BJ) against r²SCAN+rVV10": {"on_each_member's_sign": {"agree": 2, "disagree": 0}, "on_each_pair's_order": {"agree": 1, "disagree": 0}, "mean_difference": -0.015, "mean_absolute_difference_as_percent_of_the_mean_size": 10.7, "mean_absolute_difference_in_changes_between_members_as_percent_of_their_mean_size": 3.6}, "rev-vdW-DF2 against r²SCAN+rVV10": {"on_each_member's_sign": {"agree": 1, "disagree": 0, "too_close_to_tell": 1}, "on_each_pair's_order": {"agree": 1, "disagree": 0}, "mean_difference": 0.145, "mean_absolute_difference_as_percent_of_the_mean_size": 103.6, "mean_absolute_difference_in_changes_between_members_as_percent_of_their_mean_size": 17.9}, "ωB97M-V against r²SCAN+rVV10": {"on_each_member's_sign": {"agree": 1, "disagree": 1}, "on_each_pair's_order": {"agree": 1, "disagree": 0}, "mean_difference": 0.265, "mean_absolute_difference_as_percent_of_the_mean_size": 189.3, "mean_absolute_difference_in_changes_between_members_as_percent_of_their_mean_size": 3.6}, "CCSD(T) on a cluster against r²SCAN+rVV10": {"on_each_member's_sign": {"agree": 1, "disagree": 1}, "on_each_pair's_order": {"agree": 1, "disagree": 0}, "mean_difference": 0.23, "mean_absolute_difference_as_percent_of_the_mean_size": 164.3, "mean_absolute_difference_in_changes_between_members_as_percent_of_their_mean_size": 14.3}, "RPBE against r²SCAN+rVV10": {"on_each_member's_sign": {"agree": 1, "disagree": 1}, "on_each_pair's_order": {"agree": 1, "disagree": 0}, "mean_difference": 0.97, "mean_absolute_difference_as_percent_of_the_mean_size": 692.9, "mean_absolute_difference_in_changes_between_members_as_percent_of_their_mean_size": 28.6}}}, {"quantity": "the adsorption energy, in eV", "methods_and_checks": ["Plane-wave PAW DFT on slabs in the DFT code, with no zero-point terms. A learned potential proposed the structures, r²SCAN+rVV10 converged them, and any other method is a single point on those. This sort of step hasn't been checked against measurements. Where 17 of our saddles' energies from the gas were set against experiments, mostly for small molecules on silicon and metals, r²SCAN+rVV10 was off by 0.38 eV on average (70% of their mean size), and too low in 16. On the same structures the error was 0.30 eV (55%) in rev-vdW-DF2, 0.28 eV (51%) in RPBE. RPBE has no dispersion term, so can put a state that dispersion binds, as it does a large adsorbed molecule, far too high. The methods' agreement is therefore also counted without it. A value “on a cluster” is a hybrid's on the slab, corrected to the named method on a cluster that is cut from it, and so isn't independent of that hybrid's."], "members": [{"member": "at a surface Ge atom", "r²SCAN+rVV10": -0.34, "CCSD(T) on a cluster": -0.33, "HSE06-D3(BJ)": -0.44, "rev-vdW-DF2": -0.29, "RPBE": 0.16, "ωB97M-V": -0.35}, {"member": "at a surface Sn atom next to Ge", "r²SCAN+rVV10": -0.47, "CCSD(T) on a cluster": -0.39, "HSE06-D3(BJ)": -0.5, "rev-vdW-DF2": -0.41, "RPBE": 0.54, "ωB97M-V": -0.43}], "agreement": {"margin": 0.03, "all methods but CCSD(T) on a cluster and RPBE": {"on_each_member's_sign": {"agree": 2, "disagree": 0}, "on_each_pair's_order": {"agree": 1, "disagree": 0}}, "all methods": {"on_each_member's_sign": {"agree": 0, "disagree": 2}, "on_each_pair's_order": {"agree": 0, "disagree": 1}}, "HSE06-D3(BJ) against r²SCAN+rVV10": {"on_each_member's_sign": {"agree": 2, "disagree": 0}, "on_each_pair's_order": {"agree": 1, "disagree": 0}, "mean_difference": -0.065, "mean_absolute_difference_as_percent_of_the_mean_size": 16.0, "mean_absolute_difference_in_changes_between_members_as_percent_of_their_mean_size": 53.8}, "rev-vdW-DF2 against r²SCAN+rVV10": {"on_each_member's_sign": {"agree": 2, "disagree": 0}, "on_each_pair's_order": {"agree": 1, "disagree": 0}, "mean_difference": 0.055, "mean_absolute_difference_as_percent_of_the_mean_size": 13.6, "mean_absolute_difference_in_changes_between_members_as_percent_of_their_mean_size": 7.7}, "ωB97M-V against r²SCAN+rVV10": {"on_each_member's_sign": {"agree": 2, "disagree": 0}, "on_each_pair's_order": {"agree": 1, "disagree": 0}, "mean_difference": 0.015, "mean_absolute_difference_as_percent_of_the_mean_size": 6.2, "mean_absolute_difference_in_changes_between_members_as_percent_of_their_mean_size": 38.5}, "CCSD(T) on a cluster against r²SCAN+rVV10": {"on_each_member's_sign": {"agree": 2, "disagree": 0}, "on_each_pair's_order": {"agree": 1, "disagree": 0}, "mean_difference": 0.045, "mean_absolute_difference_as_percent_of_the_mean_size": 11.1, "mean_absolute_difference_in_changes_between_members_as_percent_of_their_mean_size": 53.8}, "RPBE against r²SCAN+rVV10": {"on_each_member's_sign": {"agree": 0, "disagree": 2}, "on_each_pair's_order": {"agree": 0, "disagree": 1}, "mean_difference": 0.755, "mean_absolute_difference_as_percent_of_the_mean_size": 186.4, "mean_absolute_difference_in_changes_between_members_as_percent_of_their_mean_size": 392.3}}}, {"quantity": "the reaction energy, in eV", "methods_and_checks": ["Plane-wave PAW DFT on slabs in the DFT code, with no zero-point terms. A learned potential proposed the structures, r²SCAN+rVV10 converged them, and any other method is a single point on those. This sort of step hasn't been checked against measurements. Where 17 of our saddles' energies from the gas were set against experiments, mostly for small molecules on silicon and metals, r²SCAN+rVV10 was off by 0.38 eV on average (70% of their mean size), and too low in 16. On the same structures the error was 0.30 eV (55%) in rev-vdW-DF2, 0.28 eV (51%) in RPBE. RPBE has no dispersion term, so can put a state that dispersion binds, as it does a large adsorbed molecule, far too high. The methods' agreement is therefore also counted without it. A value “on a cluster” is a hybrid's on the slab, corrected to the named method on a cluster that is cut from it, and so isn't independent of that hybrid's."], "members": [{"member": "at a surface Ge atom", "r²SCAN+rVV10": -0.89, "CCSD(T) on a cluster": -0.92, "HSE06-D3(BJ)": -0.98, "rev-vdW-DF2": -0.48, "RPBE": 0.51, "ωB97M-V": -0.81}, {"member": "at a surface Sn atom next to Ge", "r²SCAN+rVV10": -0.82, "CCSD(T) on a cluster": -0.8, "HSE06-D3(BJ)": -0.91, "rev-vdW-DF2": -0.46, "RPBE": 0.35, "ωB97M-V": -0.71}], "agreement": {"margin": 0.03, "all methods but CCSD(T) on a cluster and RPBE": {"on_each_member's_sign": {"agree": 2, "disagree": 0}, "on_each_pair's_order": {"agree": 0, "disagree": 0, "too_close_to_tell": 1}}, "all methods": {"on_each_member's_sign": {"agree": 0, "disagree": 2}, "on_each_pair's_order": {"agree": 0, "disagree": 1}}, "HSE06-D3(BJ) against r²SCAN+rVV10": {"on_each_member's_sign": {"agree": 2, "disagree": 0}, "on_each_pair's_order": {"agree": 1, "disagree": 0}, "mean_difference": -0.09, "mean_absolute_difference_as_percent_of_the_mean_size": 10.5, "mean_absolute_difference_in_changes_between_members_as_percent_of_their_mean_size": 0.0}, "rev-vdW-DF2 against r²SCAN+rVV10": {"on_each_member's_sign": {"agree": 2, "disagree": 0}, "on_each_pair's_order": {"agree": 0, "disagree": 0, "too_close_to_tell": 1}, "mean_difference": 0.385, "mean_absolute_difference_as_percent_of_the_mean_size": 45.0, "mean_absolute_difference_in_changes_between_members_as_percent_of_their_mean_size": 71.4}, "ωB97M-V against r²SCAN+rVV10": {"on_each_member's_sign": {"agree": 2, "disagree": 0}, "on_each_pair's_order": {"agree": 1, "disagree": 0}, "mean_difference": 0.095, "mean_absolute_difference_as_percent_of_the_mean_size": 11.1, "mean_absolute_difference_in_changes_between_members_as_percent_of_their_mean_size": 42.9}, "CCSD(T) on a cluster against r²SCAN+rVV10": {"on_each_member's_sign": {"agree": 2, "disagree": 0}, "on_each_pair's_order": {"agree": 1, "disagree": 0}, "mean_difference": -0.005, "mean_absolute_difference_as_percent_of_the_mean_size": 2.9, "mean_absolute_difference_in_changes_between_members_as_percent_of_their_mean_size": 71.4}, "RPBE against r²SCAN+rVV10": {"on_each_member's_sign": {"agree": 0, "disagree": 2}, "on_each_pair's_order": {"agree": 0, "disagree": 1}, "mean_difference": 1.28, "mean_absolute_difference_as_percent_of_the_mean_size": 150.3, "mean_absolute_difference_in_changes_between_members_as_percent_of_their_mean_size": 328.6}}}]}